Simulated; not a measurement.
{"formula": "Li3FeRhO5", "space_group": "P-1", "property": "band gap", "method": {"name": "HSE06, without phonons or spin–orbit coupling", "program": "dft", "known_error": "In our tests on 44 magnetic insulators of 3d metals, HSE06 missed the measured gap, mostly an edge of absorption, by 0.7 eV on average, and was usually too wide."}, "notes": ["Whether the gap is direct is judged in the zone of the magnetic cell, which is twice as large as the crystal's primitive cell and folds its bands.", "An atomic sphere holds only a third to three quarters of a 4d or 5d ion's spin.", "The remaining notes are on the crystal's structure and ground state.", "r²SCAN+U can choose the wrong magnetic order, or give one to a crystal that really has none."], "caution": "Some of these results are doubtful; see the notes after them.", "structure": {"cell": {"a": 5.077, "b": 5.875, "c": 6.599, "alpha": 102.24, "beta": 97.5, "gamma": 106.66}, "sites": [["Li", "1a", 0, 0, 0], ["Li", "1c", 0, 0.5, 0], ["Li", "2i", 0.1987, 0.4033, 0.4002], ["Li", "2i", 0.3813, 0.7968, 0.811], ["Fe", "2i", 0.1946, 0.8931, 0.3904], ["Rh", "2i", 0.3975, 0.2994, 0.8021], ["O", "2i", 0.1008, 0.4329, 0.6971], ["O", "2i", 0.1006, 0.9561, 0.6939], ["O", "2i", 0.3099, 0.8498, 0.1156], ["O", "2i", 0.32, 0.3612, 0.0883], ["O", "2i", 0.4925, 0.2378, 0.5117]], "relaxed_in": "r²SCAN+U (U = 2.5 eV on Fe)", "starting_structure": "a guess, made by putting other elements into another crystal's structure, and relaxing or resizing it with learned potentials"}, "values": {"band_gap_eV": 1.75, "gap_type": "indirect, but nearly direct", "least_direct_gap_eV": 1.78, "sizes_of_the_largest_moments_within_atomic_spheres_μB": {"Fe": 3.98, "Rh": 0.56, "O": 0.2}}, "ground_state": {"method": "r²SCAN+U", "program": "dft", "energy_above_hull_meV_per_atom": 13, "band_gap_eV": 0.4, "magnetic_order": "antiferromagnetic"}, "notes_on_the_results": {"notes": ["HSE06 can hold up moments and open a false gap in a compound of a 4d or 5d metal that is really a metal, as many ruthenates and molybdates are.", "The remaining notes are on the crystal's structure and ground state.", "The ground state leaves out spin–orbit coupling, which is strong on Rh, and can change or remove the moments, and with them the order and any gap."]}, "run_times": {"this_property": ["HSE06 single point with band energies (40 atoms, 24 k-points, bands at 5 k-points, spin-polarised): 4.6 min on 16 vCPUs (Intel Xeon)."]}}